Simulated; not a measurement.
{"formula": "SiO2", "space_group": "P3_221", "property": "a dopant's or impurity's charge states, levels and formation energy", "of": {"defect": "Nb on Si's site"}, "series": ["Guests on Si's site in SiO2 (P3_221)", "Nb on Si's site in different crystals"], "results": {"r²SCAN": {"method": {"name": "r²SCAN supercell at one k-point, searched from several starting structures in PBEsol, corrected for its size, and set against HSE06's band edges, with the energies of the states that are stable or nearly so from a larger supercell of 162 atoms", "program": "VASP 6.6.1 for the supercells and the alignment of the band edges, and our DFT code for the host's permittivities, gap in HSE06 and competing phases, with our own scripts for the search, the relaxations and the size correction", "known_error": "As it's run here, against 33 measured levels of 4d and 5d metals on a site (21 in Si or Ge), this method was 0.18 eV off on average, or 14% of the gap (35% at worst), and mostly too high, where guessing mid-gap is 26% off. Any that it didn't find in the gap (5) count as at its edge. That passed our mark. As it's run here, 16 levels of single donors were 0.12 eV from measured ones on average, or 39% of their mean depth. It gave no value for 4 more, which may be the harder ones. The tests of the method as it's run here weren't blind: the calculation, and our rules for which values count, were refined after results on those cases had been seen, though nothing was fitted to them. With earlier builds and no larger supercell, a blind test missed our pass mark on 20 donors, whose depths were 0.15 eV from measured ones on average (75% of the mean depth). Formation energies were checked only for 8 interstitial 3d metals in Si, and were 0.43 eV (16%) from measured ones on average, and mostly too low.", "formation_energies": "They are VASP's, all lowered by 0.03 eV, which is our DFT code's difference from it on single points at a charge of +1, each with its own elements. That is because VASP's PAW files here are lighter."}, "values": {"host_band_gap_in_HSE06_eV": 7.79, "stable_charges": [1, 0, -1, -2], "transition_levels": [{"charges": "+1/0", "above_valence_band_eV": 4.85, "below_conduction_band_eV": 2.94}, {"charges": "0/-1", "above_valence_band_eV": 6.79, "below_conduction_band_eV": 1.0}, {"charges": "-1/-2", "above_valence_band_eV": 6.88, "below_conduction_band_eV": 0.92}], "formation_energy_with_fermi_level_at_valence_band_top_eV": {"+1": -2.84, "0": 2.01, "-1": 8.8, "-2": 15.68, "-3": 24.31}, "formation_energy_with_fermi_level_in_mid_gap_eV": 1.05, "growth_for_these_energies": {"favours_the_defect": "most", "chemical_potentials_from_elements_at_0_K_eV": {"Nb": -0.73, "Si": -1.41}, "in_equilibrium_with": ["solid NbO₂ from the Materials Project"]}, "unpaired_electrons": {"+1": 0, "0": 1, "-1": 0, "-2": 1}}, "bader_charges": {"method": "Bader's partition of r²SCAN's density in our DFT code, on VASP's structures and spins, in units of e. They are usually much smaller than formal charges.", "by_the_cell's_charge": {"+1": {"guest": 2.86, "atom_that_it_replaces": 3.37, "nearest_neighbours": [{"element": "O", "count": 4, "mean_charge": -1.35, "in_the_perfect_crystal": -1.68}]}, "0": {"guest": 2.45, "atom_that_it_replaces": 3.37, "nearest_neighbours": [{"element": "O", "count": 4, "mean_charge": -1.44, "in_the_perfect_crystal": -1.68}]}, "−1": {"guest": 2.56, "atom_that_it_replaces": 3.37, "nearest_neighbours": [{"element": "O", "count": 4, "mean_charge": -1.4, "in_the_perfect_crystal": -1.68}]}, "−2": {"guest": 2.3, "atom_that_it_replaces": 3.37, "nearest_neighbours": [{"element": "O", "count": 4, "mean_charge": -1.48, "in_the_perfect_crystal": -1.68}]}}}, "second_code": {"method": "Our DFT code repeated the stable states in r²SCAN as single points on VASP's structures and spins, with its own PAW files and its own energies of the elements. It then searched each for a lower electronic state, with the spin free and the atoms held. The structures, the band edges, any change in a larger supercell and any hydrogen-like estimate are taken from the first calculation, so those aren't checked.", "levels_above_valence_band": {"(+1/0)": {"VASP_eV": 4.85, "dft_eV": 4.83, "difference_as_percent_of_the_gap": -0.3}, "(0/−1)": {"VASP_eV": 6.79, "dft_eV": 6.83, "difference_as_percent_of_the_gap": 0.4}, "(−1/−2)": {"VASP_eV": 6.88, "dft_eV": 6.85, "difference_as_percent_of_the_gap": -0.3}}, "formation_energy_from_the_elements_in_mid_gap": {"VASP_eV": 1.76, "dft_eV": 1.74, "difference_as_percent": -1.4}, "search_by_charge": {"+1": "It found no state more than 0.05 eV lower.", "0": "It found no state more than 0.05 eV lower.", "−1": "It found no state more than 0.05 eV lower.", "−2": "It found no state more than 0.05 eV lower."}}, "g0w0": {"method": "Our DFT code ran G₀W₀ from r²SCAN, without spin–orbit coupling, on the host's own cell, with a k-mesh of 3×3×3, and on the defect's closed shells, with the supercell's 72 sites and one k-point. A closed shell's quasiparticle gives the level with the atoms held, and our own code corrects that for the cell's size, taking its charge as a point. VASP's energy of the relaxation that follows is added where an electron leaves, and subtracted where one arrives. A level that takes several electrons at once is the mean of its steps. These levels weren't converged in the cell's size or checked against measurements, and a d or f level can depend strongly on the functional from which G₀W₀ starts.", "host's_gap_eV": 9.7, "levels": {"(+1/0)": {"r²SCAN's_level_as_percent_of_HSE06's_gap": 62, "G₀W₀'s_level_above_its_valence_band_eV": 5.69, "as_percent_of_its_gap": 59, "steps": [{"from_charge": 1, "to_charge": 0, "G₀W₀'s_level_with_the_atoms_held_eV": 7.04, "r²SCAN's_relaxation_energy_eV": 1.3, "change_in_a_larger_supercell_eV": -0.06}]}, "(0/−1)": {"r²SCAN's_level_as_percent_of_HSE06's_gap": 87, "G₀W₀'s_level_above_its_valence_band_eV": 7.83, "as_percent_of_its_gap": 81, "steps": [{"from_charge": -1, "to_charge": 0, "G₀W₀'s_level_with_the_atoms_held_eV": 3.55, "r²SCAN's_relaxation_energy_eV": 4.24, "change_in_a_larger_supercell_eV": 0.04}]}, "(−1/−2)": {"r²SCAN's_level_as_percent_of_HSE06's_gap": 88, "G₀W₀'s_level_above_its_valence_band_eV": 7.91, "as_percent_of_its_gap": 82, "steps": [{"from_charge": -1, "to_charge": -2, "G₀W₀'s_level_with_the_atoms_held_eV": 9.17, "r²SCAN's_relaxation_energy_eV": 1.27, "change_in_a_larger_supercell_eV": 0.01}]}}}}, "HSE06": {"method": {"name": "HSE06 supercell at one k-point, with the atoms relaxed from where r²SCAN left them after a search in PBEsol, and also from where the other hybrid did, and corrected for its size, with r²SCAN's changes of energy in a larger supercell of 162 atoms", "program": "Our DFT code, after the semilocal runs in VASP 6.6.1, with our own scripts for the search, the relaxations and the size correction", "known_error": "As it's run here, against 33 measured levels of 4d and 5d metals on a site (21 in Si or Ge), this method was 0.12 eV off on average, or 10% of the gap (32% at worst), and mostly too high, where guessing mid-gap is 26% off. Any that it didn't find in the gap (6) count as at its edge. That passed our mark. As it's run here, 19 levels of single donors were 0.10 eV from measured ones on average, or 32% of their mean depth. It gave no value for 1 more, which may be the harder ones. The tests of the method as it's run here weren't blind: the calculation, and our rules for which values count, were refined after results on those cases had been seen, though nothing was fitted to them. With an earlier build of VASP, no larger supercell and the atoms held, a blind test missed our pass mark on 20 donors, whose depths were 0.13 eV from measured ones on average (59% of the mean depth)."}, "values": {"host_band_gap_eV": 7.82, "stable_charges": [1, 0, -2], "further_charges_may_be_stable": true, "transition_levels": [{"charges": "+1/0", "above_valence_band_eV": 4.72, "below_conduction_band_eV": 3.11}, {"charges": "0/-2", "above_valence_band_eV": 6.83, "below_conduction_band_eV": 0.99}], "capture_of_a_carrier": {"charge_before": 0, "captures": "hole", "zero_phonon_line_eV": 4.72, "relaxation_energy_eV": 1.48, "mean_phonon_energy_meV": 92, "huang_rhys_factor": 16.1, "classical_barrier_to_nonradiative_capture_eV": 1.77, "emission_peak_if_radiative_eV": 3.24, "emission_width_at_300_K_eV": 0.89}}}, "DD-RSH-CAM": {"method": {"name": "DD-RSH-CAM supercell at one k-point, with the atoms relaxed from where r²SCAN left them after a search in PBEsol, and corrected for its size, with r²SCAN's changes of energy in a larger supercell of 162 atoms", "program": "Our DFT code, after the semilocal runs in VASP 6.6.1, with our own scripts for the search, the relaxations and the size correction", "known_error": "As it's run here, against 31 measured levels of 4d and 5d metals on a site (21 in Si or Ge), this method was 0.17 eV off on average, or 13% of the gap (32% at worst), and mostly too high, where guessing mid-gap is 25% off. Any that it didn't find in the gap (6) count as at its edge. That passed our mark. It gave no value for 2 more. As it's run here, 20 levels of single donors were 0.15 eV from measured ones on average, or 50% of their mean depth, and mostly too deep. The tests of the method as it's run here weren't blind: the calculation, and our rules for which values count, were refined after results on those cases had been seen, though nothing was fitted to them. With an earlier build of VASP, no larger supercell and the atoms held, a blind test missed our pass mark on 17 donors, whose depths were 0.19 eV from measured ones on average (79% of the mean depth)."}, "values": {"host_band_gap_eV": 10.96, "stable_charges": [1, 0, -2, -3], "transition_levels": [{"charges": "+1/0", "above_valence_band_eV": 6.49, "below_conduction_band_eV": 4.47}, {"charges": "0/-2", "above_valence_band_eV": 9.11, "below_conduction_band_eV": 1.85}, {"charges": "-2/-3", "above_valence_band_eV": 10.75, "below_conduction_band_eV": 0.22}], "capture_of_a_carrier": {"charge_before": 0, "captures": "hole", "zero_phonon_line_eV": 6.49, "relaxation_energy_eV": 1.63, "mean_phonon_energy_meV": 101, "huang_rhys_factor": 16.1, "classical_barrier_to_nonradiative_capture_eV": 3.63, "emission_peak_if_radiative_eV": 4.86, "emission_width_at_300_K_eV": 0.98}}}}, "formation_energy_from_the_elements_in_mid_gap": {"about": "The guest comes from its element at 0 K, and any atom that it replaces returns to its own, so no compound limits their chemical potentials. The Fermi level is in the middle of HSE06's gap, and each method has its own lowest charge there. The elements have r²SCAN's structures and magnetic orders in each method, but for weak moments and moves worth under 0.05 eV, and any change that r²SCAN found in a larger supercell is added in each. Unless it's noted otherwise, the r²SCAN and rev-vdW-DF2 values are VASP's, shifted by our DFT code's difference from it on single points in r²SCAN. The HSE06 value comes from the same code and supercells as its levels, with no dispersion forces. The rev-vdW-DF2 value comes from single points in VASP on r²SCAN's structures and spins, at each charge within 0.5 eV of the lowest in r²SCAN. HSE06's and rev-vdW-DF2's formation energies haven't been checked against measurements. HSE06's value rests on elemental Nb, and a hybrid is poorly suited to a metal with partly filled d bands.", "r²SCAN": {"program": "VASP, shifted towards our DFT code", "charge": 1, "energy_eV": 1.74}, "HSE06": {"program": "our DFT code", "charge": 1, "energy_eV": 1.84, "by_charge_with_fermi_level_at_valence_band_top_eV": {"+1": -2.07, "0": 2.64, "−2": 16.31}}, "rev-vdW-DF2": {"program": "VASP, shifted towards our DFT code", "charge": 1, "energy_eV": 1.56}, "agreement": {"on_the_sign": "they agree", "spread_eV": 0.28, "spread_as_percent_of_the_mean_size": 16}}, "explaining_quantities": {"about": "These are for the first supercell, and the charges that came out stable, except those whose energy is only an estimate. Each functional relaxes from the last one's structure, and stops once it's predicted to gain under 8 meV more (16 in r²SCAN, after its first step), so distances may be a few hundredths of an Å off its own minimum, or still the last one's. One k-point can split bonds that should be equal, by as much as 6% for a soft centre in a narrow gap, and so a splitting of that size doesn't show a real distortion. A guest's move off its site may be false too. Orbitals are Kohn–Sham ones at the supercell's one k-point, which misses the band edges, and count from that functional's own valence-band top with no correction for the cell's charge, so they aren't transition levels. The nearest atoms needn't all be bonded.", "host_band_edges_on_r²SCAN's_structure_with_the_mean_potentials_aligned": {"r²SCAN": {"valence_band_top_eV": 0.0, "conduction_band_bottom_eV": 6.6}, "HSE06": {"valence_band_top_eV": -0.89, "conduction_band_bottom_eV": 6.9}}, "host_static_permittivity_in_r²SCAN_principal_values": [4.4, 4.4, 4.6], "r²SCAN": {"moments_and_shares": "within VASP's atomic spheres", "nearest_atoms_of_the_replaced_atom_Å": {"O": [1.61, 1.61, 1.62, 1.62]}, "by_charge": {"+1": {"nearest_atoms_Å": {"O": [1.84, 1.84, 1.84, 1.84]}, "guest_off_its_site_Å": 0.11, "largest_move_of_a_host_atom_Å": 0.3, "the_cell's_moment_μB": 0, "highest_filled_orbital": {"eV": -0.1, "percent_on_the_guest": 0}, "lowest_empty_orbital": {"eV": 4.43, "percent_on_the_guest": 77}}, "0": {"nearest_atoms_Å": {"O": [1.9, 1.9, 1.93, 1.93]}, "guest_off_its_site_Å": 0.11, "largest_move_of_a_host_atom_Å": 0.46, "the_cell's_moment_μB": 1, "moment_on_the_guest_μB": 0.71, "highest_filled_orbital": {"eV": 4.03, "percent_on_the_guest": 78}, "lowest_empty_orbital": {"eV": 5.44, "percent_on_the_guest": 81}}, "-1": {"nearest_atoms_Å": {"O": [1.81, 1.88, 1.93, 1.99]}, "guest_off_its_site_Å": 0.55, "largest_move_of_a_host_atom_Å": 1.65, "the_cell's_moment_μB": 0, "highest_filled_orbital": {"eV": 2.12, "percent_on_the_guest": 27}, "lowest_empty_orbital": {"eV": 5.33, "percent_on_the_guest": 74}}, "-2": {"nearest_atoms_Å": {"O": [1.83, 1.99, 2.02, 2.04]}, "guest_off_its_site_Å": 0.67, "largest_move_of_a_host_atom_Å": 1.65, "the_cell's_moment_μB": 1, "moment_on_the_guest_μB": 0.66, "highest_filled_orbital": {"eV": 4.67, "percent_on_the_guest": 79}, "lowest_empty_orbital": {"eV": 6.34, "percent_on_the_guest": 77}}}}, "HSE06": {"moments_and_shares": "Hirshfeld's and Voronoi's, in our DFT code", "nearest_atoms_of_the_replaced_atom_Å": {"O": [1.61, 1.61, 1.61, 1.61]}, "by_charge": {"+1": {"nearest_atoms_Å": {"O": [1.82, 1.82, 1.82, 1.82]}, "guest_off_its_site_Å": 0.11, "largest_move_of_a_host_atom_Å": 0.28, "the_cell's_moment_μB": 0, "highest_filled_orbital": {"eV": -0.11, "percent_on_the_guest": 0}, "lowest_empty_orbital": {"eV": 5.86, "percent_on_the_guest": 61}}, "0": {"nearest_atoms_Å": {"O": [1.89, 1.89, 1.9, 1.9]}, "guest_off_its_site_Å": 0.11, "largest_move_of_a_host_atom_Å": 0.43, "the_cell's_moment_μB": 1, "moment_on_the_guest_μB": 0.77, "highest_filled_orbital": {"eV": 4.32, "percent_on_the_guest": 65}, "lowest_empty_orbital": {"eV": 6.98, "percent_on_the_guest": 64}}, "-2": {"nearest_atoms_Å": {"O": [1.82, 1.98, 2.01, 2.03]}, "guest_off_its_site_Å": 0.68, "largest_move_of_a_host_atom_Å": 1.65, "the_cell's_moment_μB": 1, "moment_on_the_guest_μB": 0.76, "highest_filled_orbital": {"eV": 4.86, "percent_on_the_guest": 62}, "lowest_empty_orbital": {"eV": 7.69, "percent_on_the_guest": 59}}}}, "DD-RSH-CAM": {"moments_and_shares": "Hirshfeld's and Voronoi's, in our DFT code", "nearest_atoms_of_the_replaced_atom_Å": {"O": [1.59, 1.59, 1.59, 1.59]}, "by_charge": {"+1": {"nearest_atoms_Å": {"O": [1.8, 1.8, 1.8, 1.8]}, "guest_off_its_site_Å": 0.1, "largest_move_of_a_host_atom_Å": 0.28, "the_cell's_moment_μB": 0, "highest_filled_orbital": {"eV": -0.12, "percent_on_the_guest": 0}, "lowest_empty_orbital": {"eV": 9.14, "percent_on_the_guest": 61}}, "0": {"nearest_atoms_Å": {"O": [1.87, 1.88, 1.89, 1.89]}, "guest_off_its_site_Å": 0.13, "largest_move_of_a_host_atom_Å": 0.43, "the_cell's_moment_μB": 1, "moment_on_the_guest_μB": 0.79, "highest_filled_orbital": {"eV": 4.54, "percent_on_the_guest": 65}, "lowest_empty_orbital": {"eV": 10.35, "percent_on_the_guest": 63}}, "-2": {"nearest_atoms_Å": {"O": [1.81, 1.97, 2.01, 2.01]}, "guest_off_its_site_Å": 0.7, "largest_move_of_a_host_atom_Å": 1.73, "the_cell's_moment_μB": 1, "moment_on_the_guest_μB": 0.8, "highest_filled_orbital": {"eV": 5.3, "percent_on_the_guest": 61}, "lowest_empty_orbital": {"eV": 11.11, "percent_on_the_guest": 52}}, "-3": {"nearest_atoms_Å": {"O": [1.89, 2.04, 2.12, 2.13]}, "guest_off_its_site_Å": 0.78, "largest_move_of_a_host_atom_Å": 1.81, "the_cell's_moment_μB": 2, "moment_on_the_guest_μB": 1.57, "highest_filled_orbital": {"eV": 6.72, "percent_on_the_guest": 68}, "lowest_empty_orbital": {"eV": 11.58, "percent_on_the_guest": 4}}}}}, "structure": {"host": {"relaxed_in": "r²SCAN", "relaxed_by": "our DFT code", "cell": {"a": 4.92, "c": 5.416}, "sites": [["Si", "3a", 0.4689, 0, "2/3"], ["O", "6c", 0.1439, 0.7308, 0.5489]], "starting_structure": "a measured one from the Crystallography Open Database"}, "defect_in_r²SCAN": {"supercell_vectors_Å": [[-4.92, -8.521, 0.0], [-9.839, 0.0, 0.0], [0.0, 0.0, -10.832]], "the_16_nearest_atoms_from_the_guest_by_charge_Å": {"+1": [["O", -1.03, 1.36, 0.69], ["O", -1.03, -1.36, -0.7], ["O", 1.09, -0.62, 1.35], ["O", 1.1, 0.62, -1.35], ["Si", 1.63, -2.07, 1.91], ["Si", 1.63, 2.07, -1.91], ["Si", -0.94, 2.46, 1.92], ["Si", -0.94, -2.46, -1.93], ["O", -1.81, -1.77, 2.37], ["O", -1.81, 1.77, -2.38], ["O", 1.59, -3.04, 0.62], ["O", 1.59, 3.04, -0.63], ["O", 0.58, 2.52, 2.44], ["O", 0.58, -2.53, -2.44], ["O", 0.61, -2.56, 3.04], ["O", 0.61, 2.55, -3.05]], "0": [["O", -1.19, -1.17, -0.91], ["O", -1.19, 1.19, 0.89], ["O", 1.24, -0.46, 1.4], ["O", 1.24, 0.48, -1.4], ["Si", 1.66, -1.95, 1.89], ["Si", 1.65, 1.96, -1.89], ["Si", -0.99, -2.39, -1.94], ["Si", -0.99, 2.41, 1.93], ["O", 1.62, -2.96, 0.62], ["O", 1.62, 2.99, -0.63], ["O", -1.82, -1.82, 2.34], ["O", -1.82, 1.83, -2.35], ["O", 0.55, -2.52, -2.43], ["O", 0.55, 2.54, 2.42], ["O", 0.63, -2.48, 3.02], ["O", 0.63, 2.49, -3.03]], "-1": [["O", -1.45, 0.89, -0.61], ["O", 1.27, 0.41, -1.33], ["O", -0.68, -1.76, -0.38], ["O", 1.32, -0.85, 1.23], ["Si", -0.38, 1.87, 1.87], ["Si", 1.88, 1.82, -1.85], ["Si", -0.63, -2.67, -1.71], ["O", 1.91, 2.77, -0.53], ["Si", 1.95, -2.18, 1.84], ["O", -1.52, -2.01, 2.49], ["O", -0.95, 3.28, 1.21], ["O", 1.01, 2.3, 2.64], ["Si", -2.81, 1.64, -1.64], ["O", -1.67, 1.6, -2.82], ["O", -1.45, 1.47, 3.06], ["O", -3.44, -0.91, 1.1]], "-2": [["O", -1.54, 0.79, -0.62], ["O", 1.31, 0.3, -1.48], ["O", 1.34, -0.86, 1.24], ["O", -0.46, -1.91, -0.56], ["Si", -0.22, 1.98, 1.66], ["Si", 1.95, 1.67, -1.97], ["Si", -0.46, -2.75, -1.89], ["O", -1.4, -2.1, 2.33], ["Si", 2.0, -2.22, 1.71], ["O", 2.07, 2.69, -0.7], ["O", -1.31, 1.54, 2.89], ["Si", -2.73, 1.56, -1.71], ["O", -3.32, -1.0, 0.92], ["O", -1.55, 1.52, -2.87], ["O", -0.9, 3.42, 1.12], ["O", 1.1, 2.46, 2.57]]}}}, "notes": {"on all the methods": ["Charges from +1 to −3 were calculated, in a supercell of 72 atoms whose images lie 9.8 Å apart. There, at one mean-value k-point, away from Γ, VASP relaxed 67 defect structures with PBEsol, and then, with r²SCAN, the best at each charge that the defect held. A relaxation stops, often at its first step in the second functional, once it is predicted to gain under 4 meV more in the first or 8 meV in the second (16 after its first step), and that gain is counted. One that runs out of steps may have up to 50 meV left. The size correction (after Kumagai and Oba) uses a static permittivity of 4.4 to 4.6 by axis. Of the structures in PBEsol, 40 began from random distortions, at charges of +1, 0, −1 and −2. Where PBEsol left other forms near the best there, the lowest few were relaxed in r²SCAN too. Last, six in PBEsol began from the best structure of a nearby charge. That stage found no clearly lower state that is counted.", "Only the nearest neighbours are listed, so longer bonds may be left out.", "Every value leaves out spin–orbit coupling, which in r²SCAN hardly changes the host's gap.", "The host was relaxed with its symmetry kept. On a coarser k-mesh that both codes took, VASP's gap with the supercell's PAW files differs from our DFT code's in HSE06 by −0.005 eV (−0.1%), and in DD-RSH-CAM by −0.001 eV (+0.0%).", "DD-RSH-CAM's share of exact exchange comes from the electronic permittivity in r²SCAN, and wasn't made self-consistent. Fitted to the screening in the random-phase approximation on r²SCAN's bands, its inverse range is 1.42 Å⁻¹.", "The search can still miss a lower structure. In 91 settled defects of a random sample, twelve further random starting structures at each charge that they held lowered the least energy at some Fermi level by over 0.1 eV in 11, in r²SCAN's first supercell. The median of those falls was 0.4 eV (17% of the gap), and the largest 1.9 eV. Counting unstable charges too, 27 of 424 states fell by over 0.1 eV. This record's values include no such further random structures.", "To scale any error here, 0.1 eV is 1.3% of this crystal's gap in HSE06. The tests and other runs of ours that the methods' notes cite mostly used earlier builds of the programs."], "on r²SCAN": ["Aligned by the mean electrostatic potential, HSE06's valence-band top lies 0.89 eV below r²SCAN's, and its conduction-band bottom 0.30 eV above r²SCAN's, whose gap is 6.60 eV with the supercell's settings. Unless it is said below, a deep level stays put while those edges move, so its depth changes by that edge's shift.", "With r²SCAN, VASP also relaxed the states that are stable or nearly so in a larger supercell, of 162 atoms whose images lie 13.8 Å apart, and corrected them likewise. That changed their energies by −0.03 eV at +1, −0.09 eV at 0, −0.05 eV at −1 and −0.04 eV at −2. The results include those changes, while the structures and the relaxation that follows a capture are the first cell's. Any other charge takes the change of the nearest one that was repeated. Counting from the valence-band top, the first cell alone gave (+1/0) at 4.91 eV; (0/−1) at 6.75 eV; (−1/−2) at 6.87 eV.", "At a charge of +1, it has 4 O at 1.84 Å, where Si had 4 O at 1.61 Å. At a charge of 0, with one unpaired electron and 89% of the atoms' spin on one Nb, it has 4 O at 1.90 to 1.93 Å, where Si had 4 O at 1.61 Å. At a charge of −1, it has 4 O at 1.81 to 1.99 Å, where Si had 4 O at 1.61 Å, and lies 0.6 Å off the site, and one O atom has moved 1.6 Å off its site. At a charge of −2, with one unpaired electron and 84% of the atoms' spin on one Nb, it has 4 O at 1.83 to 2.04 Å, where Si had 4 O at 1.61 Å, and lies 0.7 Å off the site, and one O atom has moved 1.7 Å off its site.", "Of that relaxation, 0.40 eV is the correction for the cell's size, mostly for the ions' polarisation beyond it. The motion and its forces are only those within the cell. By the forces that set off that motion, the phonons' mean energy is 86 meV, and so the Huang–Rhys factor is 18. That makes the band 0.87 eV wide at half its height in the cold, and 0.90 eV at 300 K. The two states' parabolas cross 1.7 eV up, which is the classical barrier to capture without light. Any error in HSE06's gap passes into these energies. Stiff modes rule the phonons' mean energy, so the Huang–Rhys factor is a lower bound. This isn't the light of a transition within Nb's own d or f shells, which wasn't calculated. The hole is taken from its band's edge, though by this method it first traps itself in this crystal, by 0.68 eV, which would lower the zero-phonon line by as much. In our tests of an earlier version of this method in GaN, emission peaks were 0.15 to 0.9 eV too low, or 4 to 26% of its gap.", "Where Nb has a partly filled d or f shell, its levels are less sure, since r²SCAN misplaces such a shell.", "O₂ is taken as no richer than at 1000 K and 1 bar, and all else is at 0 K. With the Fermi level less than 2.84 eV above the valence-band top its energy is below zero, so it would form until it had pushed the Fermi level back.", "The supercell's shape and volume were held, and the strain around this Nb reaches its images, so the formation energies may be too high or too low.", "The size correction reaches 2.9 eV in the first supercell, so the energy at a charge of −3 is less sure. The charge −1 is stable by only 0.04 eV, which is within this method's error, so it may not be stable at all. HSE06 often makes so wide a gap too narrow, by a few tenths of an eV or, in the widest, by over 2 eV, so levels may lie further from one edge or both than is given, and one just inside the true gap may be missed. The edges' error also passes into the formation energies of charged states, and of those with a shallow or localised carrier.", "The chemical potentials rest on energies at 0 K in r²SCAN, by our DFT code, of the elements, the host and any competing phases, each relaxed within its symmetry and searched for lower magnetic states in small cells. Those phases were picked from lists of known and predicted crystals by earlier calculations and learned potentials' estimates, so one may have been missed. Unmeasured cells that seem to be only the host with a little of the guest weren't counted.", "The formation energy depends only on the difference between the two chemical potentials, and other pairs may give the same."], "on HSE06": ["Our DFT code then relaxed the perfect cell and six of the defect's structures in HSE06, on the same lattice. The perfect cell's atoms moved by up to 0.02 Å, which gained 0.04 eV, and the defect's structures were given the same moves beforehand. The valence-band top and the gap of 7.82 eV are HSE06's by our DFT code for the crystal's own cell, whose atoms were relaxed likewise, but on a k-mesh and with its symmetry kept. That widened the gap by 0.03 eV.", "At each structure's end our DFT code searched for a lower electronic state, with the net spin free. The atoms were held in that search, so it can miss a state that is lower only once they have moved. For the states that count it found none more than 0.03 eV lower.", "At a charge of −3 the defect was also relaxed from the structure and spin that it has in DD-RSH-CAM, which gave no clearly lower state that it holds tightly.", "With r²SCAN, VASP also relaxed the states that are stable or nearly so in a larger supercell, of 162 atoms whose images lie 13.8 Å apart, and corrected them likewise. That changed their energies by −0.03 eV at +1, −0.09 eV at 0, −0.05 eV at −1 and −0.04 eV at −2. HSE06 wasn't run in that cell, and its energies at those charges are given the same changes. Any other charge takes the change of the nearest one that was repeated.", "As the Fermi level rises through the gap, the defect's charge goes from +1 to 0, then −2. (+1/0) lies 4.72 eV above the valence-band top and 3.11 eV below the conduction-band bottom. (0/−2) lies 6.83 eV above the valence-band top and 0.99 eV below the conduction-band bottom. It takes more than one electron at once, but there the charge −1 lies 0.10 eV higher, so near that a negative U isn't shown.", "At a charge of +1, it has 4 O at 1.82 Å, where Si had 4 O at 1.61 Å. At a charge of 0, with one unpaired electron and 78% of the atoms' spin on one Nb, it has 4 O at 1.90 Å, where Si had 4 O at 1.61 Å. At a charge of −2, with one unpaired electron and 74% of the atoms' spin on one Nb, it has 4 O at 1.82 to 2.03 Å, where Si had 4 O at 1.61 Å, and lies 0.7 Å off the site, and one O atom has moved 1.7 Å off its site.", "The defect's own relaxation in HSE06 gained 0.02 eV at +1, 0.04 eV at 0, 0.02 eV at −1, 0.02 eV at −2 and 0.04 eV at −3.", "At a charge of 0 the defect can capture a hole from the valence-band top, which frees 4.72 eV. The atoms then move, by 2.8 amu^½ Å in mass-weighted distance, and give 1.48 eV to phonons, so the emission peaks at 3.24 eV. Of that relaxation, 0.41 eV is the correction for the cell's size, mostly for the ions' polarisation beyond it. The motion and its forces are only those within the cell. By the forces that set off that motion, the phonons' mean energy is 92 meV, and so the Huang–Rhys factor is 16. That makes the band 0.87 eV wide at half its height in the cold, and 0.89 eV at 300 K. The two states' parabolas cross 1.8 eV up, which is the classical barrier to capture without light. Any error in HSE06's gap passes into these energies. Stiff modes rule the phonons' mean energy, so the Huang–Rhys factor is a lower bound. This isn't the light of a transition within Nb's own d or f shells, which wasn't calculated. This hybrid's light, as it's calculated here, wasn't checked against measurement.", "Where Nb has a partly filled d or f shell, its levels are less sure, since its starting structures and spins come from semilocal functionals, and a hybrid too can misplace such a shell.", "In the study in r²SCAN, the last two electrons at a charge of −2 leave the spin as it was, and this Nb's bonds about as long. So they may be a pair that the perfect crystal would trap too, which wasn't calculated, and that charge may not be the defect's own. HSE06 often makes so wide a gap too narrow, by a few tenths of an eV or, in the widest, by over 2 eV, so levels may lie further from one edge or both than is given, and one just inside the true gap may be missed."], "on DD-RSH-CAM": ["Our DFT code then relaxed the perfect cell and six of the defect's structures in DD-RSH-CAM, on the same lattice. The perfect cell's atoms moved by up to 0.10 Å, which gained 1.10 eV, and the defect's structures were given the same moves beforehand. The valence-band top and the gap of 10.96 eV are DD-RSH-CAM's by our DFT code for the crystal's own cell, whose atoms were relaxed likewise, but on a k-mesh and with its symmetry kept. That widened the gap by 0.13 eV. DD-RSH-CAM's share of exact exchange falls from 100% at short range to 42% at long range, which is the inverse of the crystal's electronic permittivity, and is half way between at 0.3 Å.", "At each structure's end our DFT code searched for a lower electronic state, with the net spin free. The atoms were held in that search, so it can miss a state that is lower only once they have moved. For the states that count it found none more than 0.03 eV lower.", "With r²SCAN, VASP also relaxed the states that are stable or nearly so in a larger supercell, of 162 atoms whose images lie 13.8 Å apart, and corrected them likewise. That changed their energies by −0.03 eV at +1, −0.09 eV at 0, −0.05 eV at −1 and −0.04 eV at −2. DD-RSH-CAM wasn't run in that cell, and its energies at those charges are given the same changes. Any other charge takes the change of the nearest one that was repeated.", "As the Fermi level rises through the gap, the defect's charge goes from +1 to 0, then −2, then −3. (+1/0) lies 6.49 eV above the valence-band top and 4.47 eV below the conduction-band bottom. (0/−2) lies 9.11 eV above the valence-band top and 1.85 eV below the conduction-band bottom. It takes more than one electron at once (negative U), and there the charge −1 lies 0.47 eV higher. (−2/−3) lies 10.75 eV above the valence-band top and 0.22 eV below the conduction-band bottom.", "That puts (+1/0) 2.94 eV, (0/−1) 1.00 eV and (−1/−2) 0.92 eV below HSE06's conduction-band bottom.", "At a charge of +1, it has 4 O at 1.80 Å, where Si had 4 O at 1.59 Å. At a charge of 0, with one unpaired electron and 79% of the atoms' spin on one Nb, it has 4 O at 1.88 Å, where Si had 4 O at 1.59 Å. At a charge of −2, with one unpaired electron and 77% of the atoms' spin on one Nb, it has 4 O at 1.81 to 2.01 Å, where Si had 4 O at 1.59 Å, and lies 0.7 Å off the site, and one O atom has moved 1.7 Å off its site. At a charge of −3, with two unpaired electrons and 78% of the atoms' spin on one Nb, it has 4 O at 1.89 to 2.13 Å, where Si had 4 O at 1.59 Å, and lies 0.8 Å off the site, and one O atom has moved 1.8 Å off its site.", "The defect's own relaxation in DD-RSH-CAM gained 0.05 eV at +1, 0.09 eV at 0, 0.22 eV at −1, 0.31 eV at −2 and 0.47 eV at −3.", "At a charge of 0 the defect can capture a hole from the valence-band top, which frees 6.49 eV. The atoms then move, by 2.7 amu^½ Å in mass-weighted distance, and give 1.63 eV to phonons, so the emission peaks at 4.86 eV. Of that relaxation, 0.42 eV is the correction for the cell's size, mostly for the ions' polarisation beyond it. The motion and its forces are only those within the cell. By the forces that set off that motion, the phonons' mean energy is 101 meV, and so the Huang–Rhys factor is 16. That makes the band 0.96 eV wide at half its height in the cold, and 0.98 eV at 300 K. The two states' parabolas cross 3.6 eV up, which is the classical barrier to capture without light. Any error in DD-RSH-CAM's gap passes into these energies. Stiff modes rule the phonons' mean energy, so the Huang–Rhys factor is a lower bound. This isn't the light of a transition within Nb's own d or f shells, which wasn't calculated. This hybrid's light, as it's calculated here, wasn't checked against measurement.", "Where Nb has a partly filled d or f shell, its levels are less sure, since its starting structures and spins come from semilocal functionals, and a hybrid too can misplace such a shell. That near the conduction-band bottom, and at so high a charge, (−2/−3) may not lie in the gap at all, given the error of the correction for the cell's size.", "In the study in r²SCAN, the last two electrons at a charge of −2 leave the spin as it was, and this Nb's bonds about as long. So they may be a pair that the perfect crystal would trap too, which wasn't calculated, and that charge may not be the defect's own. In our tests on oxides of Zn, Cd or main-group metals, DD-RSH-CAM's gap was usually wider than the measured one, in nine of them by 0.7 eV on average. So this gap may be too wide, and levels may lie nearer one edge or both than is given."]}, "run_times": ["HSE06 single point, with a search for lower states, in our DFT code (72 atoms): 142 s on 8 vCPUs (AMD EPYC).", "HSE06 relaxation, with a search for lower states, in our DFT code (72 atoms): 133 s on 8 vCPUs (AMD EPYC).", "HSE06 band edges of the host in our DFT code (9 atoms): 10 s on 16 vCPUs (AMD EPYC).", "HSE06 relaxation of the host's own cell in our DFT code (9 atoms): 19 s on 8 vCPUs (AMD EPYC).", "HSE06 band edges of the host in our DFT code (9 atoms): 29 s on 8 vCPUs (Intel Xeon).", "HSE06 relaxation, with a search for lower states, in our DFT code, 4 runs (72 atoms): 14 to 41 s each on one H200.", "HSE06 relaxation, with a search for lower states, in our DFT code, 2 runs (72 atoms): 15 to 27 s each on one H100.", "DD-RSH-CAM single point, with a search for lower states, in our DFT code (72 atoms): 212 s on 8 vCPUs (AMD EPYC).", "DD-RSH-CAM relaxation, with a search for lower states, in our DFT code (72 atoms): 233 s on 8 vCPUs (AMD EPYC).", "DD-RSH-CAM band edges of the host in our DFT code (9 atoms): 22 s on 16 vCPUs (AMD EPYC).", "DD-RSH-CAM relaxation of the host's own cell in our DFT code (9 atoms): 56 s on 8 vCPUs (AMD EPYC).", "DD-RSH-CAM band edges of the host in our DFT code (9 atoms): 30 s on 8 vCPUs (AMD EPYC).", "DD-RSH-CAM relaxation, with a search for lower states, in our DFT code, 6 runs (72 atoms): 32 to 89 s each on one H200.", "HSE06 single point, with a search for lower states, in our DFT code (72 atoms): 10 s on one H200.", "DD-RSH-CAM single point, with a search for lower states, in our DFT code (72 atoms): 16 s on one H200.", "HSE06 single point of a reference in our DFT code, 2 runs (1 to 2 atoms): 11 to 20 s each on 8 vCPUs (AMD EPYC).", "r²SCAN single point, with a search for lower states, in our DFT code, 5 runs (72 atoms): 26 to 95 s each on 8 vCPUs (AMD EPYC).", "r²SCAN single point of a reference in our DFT code, 2 runs (1 to 2 atoms): 3 to 5 s each on 8 vCPUs (AMD EPYC).", "G₀W₀ of the host in our DFT code (9 atoms): 6 s on 16 vCPUs (AMD EPYC).", "G₀W₀ of a doped supercell in our DFT code, 2 runs (72 atoms): 34 to 45 s each on 16 vCPUs (AMD EPYC)."]}